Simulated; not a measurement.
{"formula": "MgVIr2", "space_group": "P4/mmm", "property": "Mössbauer parameters", "of": {"nucleus": "193Ir"}, "method": {"name": "r²SCAN", "program": "dft", "known_error": "These runs use the DFT code's usual PAW data, as the ground state did."}, "notes": ["The hyperfine field rests on the calculated magnetic order, leaves out its orbital and dipolar parts, which can be as large, and isn't given as a value. It has hardly been tested at this nucleus, and may be several times off.", "Spin–orbit coupling is left out, which can move the gradients at and beside Ir. In our tests it moved some heavy elements' by next to nothing, and Bi's in Bi₂Se₃ by over half.", "The gradients are those of the magnetic state, whose order, uneven filling of the orbitals or slight distortion can give a site a gradient or an asymmetry that the structure's symmetry forbids.", "The remaining notes are on the crystal's structure and ground state.", "r²SCAN can give a metal moments that are too large, or that the real one lacks, and can choose the wrong order."], "caution": "The crystal's structure or ground state is in some doubt; see the notes after the results.", "structure": {"cell": {"a": 2.892, "c": 6.887}, "sites": [["Mg", "1a", 0, 0, 0], ["V", "1b", 0, 0, 0.5], ["Ir", "2h", 0.5, 0.5, 0.2702]], "relaxed_in": "r²SCAN", "starting_structure": "a calculated one from the Alexandria database"}, "values": {"sites": {"Ir": {"isomer_shift_mm_per_s": 0.9, "quadrupole_splitting_mm_per_s": 2.99, "Vzz_1e21_V_per_m2": 19.4, "asymmetry": 0, "Vzz_axis": "along c", "contact_hyperfine_field_T": null}}}, "ground_state": {"method": "r²SCAN", "program": "dft", "energy_above_hull_meV_per_atom": 8, "magnetic_order": "ferromagnetic", "kind_of_order_is_decided_in_this_method": false}, "notes_on_the_results": {"notes": ["The parameters are for atoms at rest. Velocities are for the γ ray of 73 keV. The splitting has the sign of eQVzz, for the ground level's tabulated quadrupole moment Q of +751 mb (Stone, IAEA, INDC(NDS)-0833, 2021).", "At Ir the calculation gives a contact hyperfine field of −19.3 T, counted as positive along the crystal's net spin moment.", "By Löwdin's projections in the DFT code, Ir's d orbitals hold 8.18 electrons, and dxy + dx²−y² − (dxz + dyz)/2 − dz² is −0.13, with z along the axis of Vzz. These counts move charge from anions to cations, so they compare only between sites with like neighbours, and to about 0.03 electron. A positive imbalance makes Vzz more positive, but uneven p orbitals, which aren't counted, often outweigh it.", "The isomer shift is against Ir metal, from the density at the nucleus by a straight line that is fitted to the measured shifts of 7 sites. So few sites make the known error itself unsure, and five of them are complex ions, which we calculated in salts of our own choice.", "The remaining notes are on the crystal's structure and ground state.", "Learned potentials relaxed some other structures of this formula and put them higher, and DFT didn't calculate them, so one may still be lower.", "The magnetic order is undecided, since the lowest states are too close to rank with confidence."]}, "run_times": {"this_property": ["r²SCAN single point with electric field gradients (4 atoms, 17,248 k-points, spin-polarised): 56 s on 16 vCPUs (Intel Xeon).", "r²SCAN single point with electric field gradients on a coarser k-mesh as a check (4 atoms, 7,056 k-points, spin-polarised): 64 s on 4 vCPUs (Intel Xeon).", "r²SCAN single point (4 atoms, 3,888 k-points, spin-polarised): 76 s on 4 vCPUs (AMD EPYC).", "Together these used 24 vCPU-minutes."]}}